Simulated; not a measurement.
{"formula": "Zr3PdZn8", "space_group": "R3m", "property": "magnetic moments under pressure", "method": {"name": "r²SCAN, from cells of slightly less and more volume with the shape and atoms relaxed, at 0 K", "program": "dft", "known_error": "In our tests of r²SCAN on three strongly magnetic metals, the net moment's fall with pressure was within 12% of the measured one in two of them, but three times too small in YFe₂, and in 29 crystals whose d ln m/d ln V was 1 or more, another meta-GGA found no magnetic order in half, and typically differed by a factor of two in the rest."}, "notes": ["The remaining notes are on the crystal's structure and ground state.", "r²SCAN can give a metal moments that are too large, or that the real one lacks, and can choose the wrong order."], "caution": "The crystal's structure or ground state is in some doubt; see the notes after the results.", "values": {"log_moment_slope_with_log_volume": 0.76, "hydrostatic_bulk_modulus_GPa": 120}, "structure": {"cell": {"a": 5.096, "c": 25.276}, "sites": [["Zr", "3a", 0, 0, 0], ["Zr", "3a", 0, 0, 0.1269], ["Zr", "3a", 0, 0, 0.5063], ["Pd", "3a", 0, 0, 0.6251], ["Zn", "3a", 0, 0, 0.3146], ["Zn", "3a", 0, 0, 0.8154], ["Zn", "9b", 0.1662, 0.8338, 0.3979], ["Zn", "9b", 0.1663, 0.8337, 0.8992]], "relaxed_in": "r²SCAN", "starting_structure": "a calculated one from the Alexandria database"}, "ground_state": {"method": "r²SCAN", "program": "dft", "energy_above_hull_meV_per_atom": 21, "magnetic_order": "ferromagnetic", "kind_of_order_is_decided_in_this_method": false}, "notes_on_the_results": {"notes": ["With 2% less and more volume (steps of 0.02 in ln V), and the shape and atoms relaxed, in the same magnetic order, the pressure changes by +2.51 and −2.29 GPa, which is a bulk modulus of 120 GPa. Each 1% of volume changes a by 0.33% and c by 0.34%.", "The integral of the spin density's size, which is 0.16 μB per atom, changes by −1.54% when squeezed and by +1.51% when stretched, so d ln m/d ln V is 0.76. The net moment changes by −0.015 and +0.013 μB per formula unit.", "The remaining notes are on the crystal's structure and ground state.", "The magnetic order is undecided, since the lowest states are too close to rank with confidence."]}, "run_times": {"this_property": ["r²SCAN relaxation in a fixed cell, 5 runs (12 atoms, 500 k-points, spin-polarised): from 29 s (2 steps) to 51 s (4 steps) on 16 vCPUs (AMD EPYC), summing to 3.1 min."]}}